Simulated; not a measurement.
{"formula": "GaTe", "space_group": "C2/m", "property": "one free layer's structure and bands, and the energy to peel it off the crystal", "method": {"name": "r²SCAN+rVV10, with HSE06 for the gap that is marked so", "program": "dft", "known_error": "In our tests its exfoliation energies lay within the wide scatter of measurements for three crystals and 35% under the one measurement for a fourth, the gaps of 11 monolayers were on average a fifth narrower than tunnelling spectra give on a substrate (which itself narrows them), and the ionisation energies of three dichalcogenides were within 0.15 eV of the usual values on a substrate, so that with the narrow gaps their affinities came out 0.4 to 0.6 eV too large, while wide-gap BN's ionisation energy was 1.5 eV too small. Those tests were all without HSE06."}, "notes": ["Here k is in the reciprocal vectors of the layer's cell.", "The layer's other figures leave out spin–orbit coupling.", "The shortest contact between the crystal's layers is Te–Te.", "The layer was relaxed with about 14 Å of vacuum between its images, keeping its symmetry, and wasn't tested for distortions or unstable vibrations. Its cell is converged to about 0.3% by its stress, with any steps made between relaxations in fixed cells.", "The space group and the ground state are the bulk crystal's, as are the sizes of the errors in the later notes, though their warnings about the method hold for the layer too.", "The remaining notes are on the crystal's structure and ground state.", "A crystal with this formula and space group has been made, but this one began from another, predicted structure, and needn't have the same arrangement of atoms.", "Without spin–orbit coupling, a narrow gap in r²SCAN+rVV10 of a compound of Sb, Te, Hg or Tl can be too wide as well as too narrow."], "caution": "Some of these results are doubtful; see the notes after them.", "structure": {"free_layer": {"layer_group_in_its_standard_setting": "c2/m11", "cell": {"a": 4.061, "b": 5.37, "gamma": 112.22}, "columns": ["element", "x", "y", "height_Å"], "atoms": [["Ga", 0.8829, 0.7659, -0.318], ["Ga", 0.1171, 0.2341, 0.318], ["Te", 0.2903, 0.5805, -1.783], ["Te", 0.7097, 0.4195, 1.783]], "relaxed_in": "r²SCAN+rVV10"}, "bulk_crystal": {"cell": {"a": 10.175, "b": 4.069, "c": 6.975, "beta": 114.9}, "sites": [["Ga", "4i", 0.129, 0, 0.047], ["Te", "4i", 0.2108, 0, 0.7238]], "relaxed_in": "r²SCAN+rVV10", "starting_structure": "a calculated one from the Alexandria database"}}, "values": {"exfoliation_energy_meV_per_Å2": 12.7, "exfoliation_energy_meV_per_atom": 66, "layer_band_gap_eV": 1.29, "layer_gap_is_direct": false, "layer_least_direct_gap_eV": 1.69, "layer_valence_top_at": "a point near k = (0.12, 0.43)", "layer_conduction_bottom_at": "a point near k = (0, 0.21)", "layer_band_gap_hse06_eV": 1.66, "layer_band_gap_with_spin_orbit_eV": 1.26, "layer_ionisation_energy_eV": 5.19, "layer_electron_affinity_eV": 3.9, "layer_magnetic_order": "none", "layer_thickness_between_outermost_nuclei_Å": 3.57, "layer_strain_when_freed_percent": {"least": -2.3, "greatest": -0.2}, "layer_spacing_in_the_crystal_Å": 6.33, "shortest_contact_between_layers_Å": 4.08}, "ground_state": {"method": "r²SCAN+rVV10", "program": "dft", "energy_above_hull_meV_per_atom": 89, "magnetic_order": "none"}, "notes_on_the_results": {"notes": ["Where the edges lie is less sure than the gap, since other valleys may come close.", "In HSE06, by the DFT code, at the same positions and without spin–orbit coupling, the layer's gap is 1.66 eV, indirect by 0.43 eV. The crystal's gap in HSE06 is 0.98 eV.", "In the DFT code's r²SCAN+rVV10, the layer's gap is 1.26 eV with spin–orbit coupling and 1.29 eV without.", "The remaining notes are on the crystal's structure and ground state.", "The crystal lies 89 meV per atom above another structure of this formula, a measured one (COD 2107252) in space group C2/m too but with its atoms arranged differently."]}, "run_times": {"this_property": ["r²SCAN+rVV10 single point, 8 runs (4 atoms): from 6 s (25 k-points, cell with vacuum) to 19 s (384 k-points) on 4 vCPUs (AMD EPYC), summing to 1.8 min.", "r²SCAN+rVV10 relaxation in a fixed cell, 4 runs (4 atoms, 64 k-points, cell with vacuum): from 7 s to 9 s (both of those: 4 steps) on 16 vCPUs (AMD EPYC), summing to 31 s.", "r²SCAN+rVV10 relaxation in a fixed cell (4 atoms, 64 k-points, cell with vacuum, 4 steps): 15 s on 4 vCPUs (AMD EPYC).", "r²SCAN+rVV10 single point with band energies, 6 runs (4 atoms, 36 k-points, cell with vacuum): from 10 s (bands at 47 k-points) to 22 s (bands at 60 k-points) on 4 vCPUs, summing to 1.8 min.", "HSE06 single point with band energies, 2 runs (4 atoms): 15 s (54 k-points, bands at 3 k-points) and 16 s (108 k-points, bands at 6 k-points) on 16 vCPUs (AMD EPYC).", "r²SCAN+rVV10+SOC single point with band energies (4 atoms, 25 k-points, bands at 15 k-points, cell with vacuum): 8 s on 16 vCPUs (AMD EPYC).", "Together these used 34 vCPU-minutes."]}}